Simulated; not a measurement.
{"capacitor": "A film of wurtzite Ga₀.₆₇Sc₀.₃₃N (0001), 8 cation planes thick, at the polar bulk's lattice, between Al-ended RhAl(001) electrodes", "model": "It's a periodic stack at 0 K, which starts as one domain with abrupt, coherent interfaces, though the search may move their outermost anions. One slab of the electrode joins the film's top to the next image's bottom, which shorts the capacitor. The cell's area is 85.2 Å², each plane has 9 of the film's cations, and the electrodes are strained onto it. The alloy is one ordered arrangement, with the same composition in every layer, and its rarer cations in zigzag chains of neighbours across the film, so its gap can differ from a random alloy's. Unless a change is named, the film starts stoichiometric, in whole bilayers. Polarisation is counted from the flat, layered form's, so it points to the metal-polar face.", "method": "Plane-wave PAW DFT in VASP 6.6.1 at 520 eV, with 2 irreducible k-points, Gaussian smearing of 0.15 eV and no spin. For each face the learned potential PET-MAD proposed structures, from a basin-hopping search of the registry and the outermost atoms' places, at one orientation of the electrode. Where it found several low ones, they were ranked by three DFT steps each, in a film of 6 cation planes whose middle was held as in the bulk. The whole stack's atoms and its third cell vector were then relaxed in r²SCAN+rVV10, with PET-MAD proposing the steps. Every other method is a single point on that structure. A barrier is the distance from the Fermi level to the film's band edge, extrapolated to its outermost cations along the straight line of the electrostatic potential at its middle's atoms, whose slope is the field. In a polar (001) fluorite that line is fitted with a tail from each face, which falls to 31% a plane, so its field is the one that the middle would have without the faces' distortions. r²SCAN+rVV10's edges are those of a crystal that repeats the film's middle, on a Γ-centred mesh and without spin–orbit coupling. Each other method's edges are those, moved by its difference from r²SCAN+rVV10 in the bulk. r²SCAN+rVV10, PBEsol, LDA and RPBE, whose gaps are too small, are each self-consistent in the whole stack. The values with HSE06's edges keep r²SCAN+rVV10's potential and Fermi level in the stack. The polarisation is the Berry phase of the crystal that repeats the middle, and the displacement field adds the electrons' response to the film's field, by PBEsol's optical permittivity. A layer's offset is null where it lacks a fifth or more of the bulk's anions. A contact is a pair within 1.2 times the sum of its covalent radii, and isn't a bond where anions lie between two metals.", "known_errors": "These ideal interfaces miss our marks against measured ones, which are rough, oxidised and full of defects. Our 52 barriers with HSE06's edges are a mean of 0.6 eV (28%) off, counting three that we couldn't calculate as wholly wrong, and their changes between electrodes 0.47 eV (94%), with 71% of signs right. In GaN the Fermi level always came out too near the valence band, by up to 1.2 eV. In our own tests, HSE06 in the whole stack differed from its edges alone by a mean of 0.15 eV, and by up to 0.7 (25%). An electrode twice as thick moved two stacks' barriers by up to 0.07 eV (3%), and Quantum ESPRESSO matched VASP's PBEsol barriers to a mean of 0.01 eV (under 1%). The barriers' changes on switching also miss our mark. Eight are a mean of 0.7 eV (130%) from measured ones, which is worse than guessing no change. SrRuO₃'s screening length on BaTiO₃ is 2.1 and 3.4 times two measured ones. An electrode twice as thick moved two stacks' changes by 0.05 eV (14 and 10%). Faces of nearly the same energy can have very different barriers, and the search can miss a lower one. Between HfO₂, Hf₀.₅Zr₀.₅O₂ and ZrO₂ on one electrode, beyond the usual shift between those films, 30% of the barriers differed by over 0.25 eV (14% of their mean), and the worst by 2.5 eV, which can reverse the change on switching. So such a difference may come from the face that was found, and not from the film or electrode.", "numerical_checks": "The relaxation took 5 DFT points, and left a largest force of 0.021 eV/Å. A single point with spin ended with moments of up to 0.06 µB, on Sc, and an energy 0.028 eV a cell lower. A finer k-mesh moves PBEsol's barriers by up to 0.036 eV (1.2% of its gap), and the voltage across the film from 1.124 to 1.153 V (by 3%). Spin moves r²SCAN+rVV10's barriers by up to 0.055 eV (1.6% of its gap), and the voltage across the film from 1.263 to 1.215 V (by 4%).", "the_film's_bulk": {"lattice": "stress-free", "atoms_in_its_cell": 12, "that_cell's_r²SCAN+rVV10_edges_A": [5.725, 5.725, 5.174], "angles_deg": [90.0, 90.0, 120.0], "gaps_eV": {"r²SCAN+rVV10": 3.49, "PBEsol": 3.05, "LDA": 3.09, "RPBE": 3.19, "HSE06": 4.32}, "the_polar_phase's_r²SCAN+rVV10_polarisation_across_the_film_uC_per_cm2": 114.9, "its_PBEsol_optical_permittivity": 6.32}, "the_electrodes": {"crystal": "CsCl-type RhAl", "face": "Al-ended RhAl(001)", "r²SCAN+rVV10_bulk_a_b_c_A": [2.975, 2.975, 2.975], "principal_strains_to_fit_the_film_percent": [0.0, -3.8], "atomic_planes": 7, "atoms_in_its_first_plane": {"Al": 10}}, "on_switching": {"about": "The downward state is the upward one inverted. Each polarity has its own lowest interfaces, so these include any change in their bonding or registry, which a real electrode may not follow. The effective screening length is ε₀ times the barrier's change over the displacement field's, and is negative where that bonding outweighs the imperfect screening.", "either_electrode": {"electron_barrier_with_the_polarisation_pointing_away_less_towards_it_eV": {"r²SCAN+rVV10": -1.26, "PBEsol": -1.12, "LDA": -1.13, "RPBE": -1.14, "the_methods_agree_in_sign": "yes", "PBEsol_on_a_finer_k-mesh": -1.15, "r²SCAN+rVV10_with_spin": -1.21}, "r²SCAN+rVV10_effective_screening_length_A": -0.045}}, "polarised_upwards": {"outcome": "It stays polar, with 105% of the bulk's polarisation across its middle.", "between_the_outermost_cation_planes_A": 18.23, "barriers_at_the_bottom_and_top_eV": {"HSE06's edges on r²SCAN+rVV10's line-up": {"for_electrons": [0.97, 2.24], "for_holes": [3.35, 2.09]}, "r²SCAN+rVV10": {"for_electrons": [0.64, 1.91], "for_holes": [2.85, 1.58]}, "PBEsol": {"for_electrons": [0.47, 1.59], "for_holes": [2.59, 1.46]}, "LDA": {"for_electrons": [0.5, 1.62], "for_holes": [2.6, 1.48]}, "RPBE": {"for_electrons": [0.57, 1.71], "for_holes": [2.62, 1.48]}, "PBEsol_on_a_finer_k-mesh": {"for_electrons": [0.47, 1.63], "for_holes": [2.58, 1.43]}, "r²SCAN+rVV10_with_spin": {"for_electrons": [0.7, 1.91], "for_holes": [2.79, 1.58]}}, "upward_field_in_the_film_MV_per_cm": {"r²SCAN+rVV10": 6.9, "PBEsol": 6.2, "LDA": 6.2, "RPBE": 6.3}, "r²SCAN+rVV10_in_the_middle": {"upward_polarisation_of_its_structure_at_no_field_uC_per_cm2": 120.2, "upward_displacement_field_uC_per_cm2": 124.0, "strain_across_the_film_percent": 0.5}, "r²SCAN+rVV10_cation_planes_from_the_bottom": {"height_A": [0.0, 2.61, 5.21, 7.81, 10.41, 13.01, 15.6, 18.23], "cations'_offset_above_their_layer's_anions_A": [0.64, 0.62, 0.61, 0.61, 0.61, 0.61, 0.6, 0.65], "that_offset_in_the_bulk_A": [0.58, 0.58, 0.58, 0.58, 0.58, 0.58, 0.58, 0.58], "states_at_the_Fermi_level_per_eV_and_cation": [0.04, 0.003, 0.00076, 0.00014, 0.00012, 0.00093, 0.0076, 0.061], "cations'_mean_Bader_charge_e": [1.67, 1.69, 1.69, 1.69, 1.69, 1.69, 1.69, 1.15]}, "r²SCAN+rVV10_interfaces": {"bottom": {"outermost_cations_to_the_electrode's_first_plane_A": 2.54, "that_plane's_buckling_A": 0.45, "outermost_non-metals'_heights_beyond_those_cations_A": {"N": [0.55, 0.56, 0.61, 0.61, 0.62, 0.66, 0.67, 0.74, 0.76]}, "contacts_from_the_film_to_the_electrode": [{"pair": "N–Al", "per_nm2": 10.6, "shortest_and_mean_A": [1.88, 1.93]}, {"pair": "Ga–Al", "per_nm2": 4.7, "shortest_and_mean_A": [2.87, 2.89]}, {"pair": "Sc–Al", "per_nm2": 9.4, "shortest_and_mean_A": [2.9, 3.12]}], "Bader_charge_of_the_electrode's_nearer_half_e_per_nm2": 6.95, "outermost_non-metals'_mean_Bader_charges_e": {"N": -1.88}, "search": "Of 192 structures relaxed on PET-MAD, no other was distinct and low enough to try in DFT."}, "top": {"outermost_cations_to_the_electrode's_first_plane_A": 2.69, "that_plane's_buckling_A": 0.22, "outermost_non-metals'_heights_beyond_those_cations_A": {"N": [-0.73, -0.72, -0.67, -0.66, -0.64, -0.62, -0.61, -0.6, -0.57]}, "contacts_from_the_film_to_the_electrode": [{"pair": "Ga–Al", "per_nm2": 7.0, "shortest_and_mean_A": [2.58, 2.64]}, {"pair": "Sc–Al", "per_nm2": 4.7, "shortest_and_mean_A": [3.01, 3.16]}], "Bader_charge_of_the_electrode's_nearer_half_e_per_nm2": 0.8, "outermost_non-metals'_mean_Bader_charges_e": {"N": -1.66}, "search": "PET-MAD relaxed 192 structures, and DFT tried 4. In J/m² over the chosen one they had 0.00, 0.10, 0.09, 0.10 in r²SCAN+rVV10, roughly, and 0.00, 0.04, 0.04, 0.13 on PET-MAD."}}, "r²SCAN+rVV10_structure": {"formula": "Sc24N72Ga48Al40Rh30", "cell_A": [[5.725, 0.0, 0.0], [-2.862, 14.874, 0.0], [-0.017, -7.367, 32.634]], "only_these_atoms_are_printed": "those from 0.7 Å inside the outermost cations' planes to 3.7 Å outside", "atoms_x_y_z_A": "Al 1.81 4.98 -2.88; Al 1.77 7.69 -2.55; Al -1.08 8.01 -2.54; Al 4.70 4.97 -2.54; Al 4.65 1.93 -2.54; Al 1.77 2.26 -2.54; Al 1.85 13.70 -2.49; Al -1.01 11.12 -2.49; Al 1.87 10.66 -2.43; Al -0.99 14.16 -2.43; N 1.79 6.89 -0.76; N 1.79 3.03 -0.74; N -1.07 8.14 -0.67; N 4.65 1.79 -0.66; N -0.94 11.54 -0.62; N -0.89 4.97 -0.61; N 1.92 13.27 -0.61; N 2.01 10.12 -0.56; N -0.85 14.69 -0.55; Sc 2.77 4.96 -0.14; Ga -0.02 3.28 -0.02; Ga -0.02 6.65 -0.02; Sc 0.01 9.83 0.01; Sc 0.01 0.11 0.02; Ga 2.86 8.36 0.02; Ga 2.86 1.57 0.03; Ga 0.10 13.09 0.05; Ga 2.96 11.71 0.05; N 2.96 8.17 17.56; N 2.96 1.76 17.57; N 2.78 4.97 17.59; N 0.08 3.18 17.62; N 0.09 6.75 17.62; N 2.82 14.83 17.63; N -0.05 9.98 17.66; Sc -0.93 4.97 18.06; Sc 1.99 9.94 18.08; Sc -0.88 14.87 18.09; Ga 1.96 13.14 18.28; Ga -0.91 11.68 18.29; Ga 1.96 3.30 18.32; Ga 1.96 6.65 18.32; Ga 4.79 1.62 18.33; Ga -0.94 8.30 18.34; Al -1.06 12.41 20.82; Al 1.81 12.52 20.82; Al 4.65 0.72 20.87; Al -1.09 9.36 20.88; Al 1.83 3.50 20.89; Al 1.83 6.58 20.89; Al -1.09 6.57 20.97; Al 4.64 3.53 20.99; Al 1.81 0.64 21.04; Al 1.82 9.45 21.04"}}, "run_times": ["r²SCAN+rVV10 relaxation of the film's bulk crystal in VASP (12 atoms): 2,626 s on 32 vCPUs (AMD EPYC).", "r²SCAN+rVV10, PBEsol, LDA, RPBE, TASK band edges of the film's bulk crystal in VASP (12 atoms): 239 s on 32 vCPUs (AMD EPYC).", "HSE06 band edges of the film's bulk crystal in VASP (12 atoms): 3,749 s on 32 vCPUs (AMD EPYC).", "r²SCAN+rVV10 Berry phases and PBEsol optical permittivity of the film's bulk crystal in VASP (12 atoms): 886 s on 32 vCPUs (AMD EPYC).", "r²SCAN+rVV10 relaxation of an electrode's bulk crystal in VASP (2 atoms): 98 s on 16 vCPUs (AMD EPYC).", "search for an interface's structure with the learned potential PET-MAD, 2 runs (142 atoms): 660 to 829 s each on 32 vCPUs (AMD EPYC).", "first relaxation of a capacitor with the learned potential PET-MAD, 5 runs (178 to 214 atoms): 16 to 27 s each on 8 vCPUs (AMD EPYC).", "r²SCAN+rVV10 relaxation of a capacitor in VASP, with steps from PET-MAD, 5 runs (178 to 214 atoms): 2,658 to 7,420 s each on 32 vCPUs (AMD EPYC, Intel Xeon).", "r²SCAN+rVV10 single point of a capacitor in VASP, with Bader charges by critic2 (214 atoms): 2,110 s on 32 vCPUs (AMD EPYC).", "PBEsol, LDA, RPBE single points of a capacitor in VASP (214 atoms): 2,485 s on 32 vCPUs (AMD EPYC).", "PBEsol single point of a capacitor in VASP (214 atoms): 3,323 s on 32 vCPUs (AMD EPYC).", "r²SCAN+rVV10 single point of a capacitor with spin in VASP (214 atoms): 4,794 s on 32 vCPUs (Intel Xeon).", "r²SCAN+rVV10 band edges and Berry phase of a crystal that repeats the film's middle in VASP (12 atoms): 104 s on 32 vCPUs (Intel Xeon)."]}